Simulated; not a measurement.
{"film": "amorphous In–Ga oxide (In:Ga = 2:1)", "defect": "one added H", "method": "Plane-wave PAW DFT in VASP 6.6.1, with the potentials In_d, Ga_d_GW, Zn, O and H, at 450 eV, in a periodic amorphous cell of about 72 metal atoms, made self-consistent at the one k-point (¼, ¼, ¼). Each run begins with a rough one in PBEsol, which in a charged cell gives a BRMIX warning, as it starts from neutral atoms. Every run is a single point at a structure that r²SCAN relaxed in our DFT code, in a cell that a learned potential had quenched. A defect's structure is a minimum from a search about one site. It needn't be the lowest there, nor its charge the stable one. The cell has one defect for about 100 O, and a uniform background cancels any charge. Its O are matched to the perfect film's by the least movement, which also names any vacant site, and a distance from the defect is from the nearest of that site and its H. r²SCAN and LAK are meta-GGAs, and HSE06 is a screened hybrid. A shift is a core electron's binding energy, as XPS sees it, less its element's mean in the perfect cell. An initial-state shift has no hole, and is that of the depth of r²SCAN's 1s level, for the metals too. A shift with the hole comes from the cost in total energy of taking an electron from one atom's O 1s, In 3d, Ga 2p or Zn 2p shell and out of the cell, while the valence electrons relax, without spin, and the atoms and the other core electrons are held. That cost less the 1s level's depth is set against its mean over eight O, or two atoms of that metal, drawn at random from the perfect cell, and the difference is added to the initial-state shift. A defect's cell is aligned with the perfect one on the levels of the half of the atoms that lie furthest from the defect. The atoms described are any hydroxyl's O, the nearest metal to any H on metal and, where electrons are trapped, the nearby metal or pair of metals whose spheres gain most s electrons in r²SCAN. Beside an H, those must also match the metals that hold the electrons in our DFT code. If that leaves no O or no metal, the most changed one is added, which is that within 4 Å whose 1s level the defect moves most, up or down. In, Ga and Zn count as bonded to O within 2.65, 2.35 and 2.5 Å, and to H within 2.45, 2.2 and 2.25, and H to O within 1.3.", "film's_making": "The film is modelled by 8 cubic, periodic and stoichiometric cells of 180 atoms, with no surface and no hydrogen of their own. A learned potential cooled each from a melt, at 10 K/ps from 1,900 to 700 K, at no pressure. r²SCAN relaxed the cells to zero pressure, though a cube keeps a shear stress of about 1 GPa, and aged them: it put a vacancy (neutral, and +2) or a proton at each O, or a hydride beside each metal atom, relaxed, undid that and relaxed again, and kept any form that was over 0.04 eV lower with no O–O or metal–metal bond. A wider search can still find lower ones. A sputtered or ALD film isn't made so, and its structure may differ.", "known_errors": "An initial-state shift can have the wrong sign beside a defect: in our first 450 or so defects, r²SCAN's hole added 0.4 to 1.0 eV at a hydroxyl, and took 0.3 to 1.0 eV from a metal with trapped electrons, 0.2 ± 0.1 from a hydride's metal and 0.1 ± 0.2 from an O beside a vacancy. Beside a charged defect that was alone, with no free carriers, the shifts would be roughly 0.2 eV higher for each positive charge and lower for each negative one, which can be 100% of them, and that isn't added. The few drawn atoms leave the zero of the shifts with a hole unsure by about 0.04 eV, or 8% of a shift of 0.5 eV. In five defects' cells, a cutoff of 600 eV or four k-points moved r²SCAN's shifts by at most 0.01 eV, or 2% of their mean size. Between gases, such shifts were within about 5% of those of PySCF with all electrons, though each metal had only two or three gases. No larger cell was tried, and no second code has repeated a film.", "lab_check": "Against hydroxyls' measured O 1s shifts in eight crystalline hydroxides and oxyhydroxides, r²SCAN's were 14% (0.16 eV) off on average, mostly too small, which passes our bar of 25%. LAK's and HSE06's were 12% off. In amorphous InGaZnO₄, ZnGa₂O₄ and ZnAl₂O₄, seven separations of O 1s from a metal's line, less the same in that metal's own oxide, were 92% (0.23 eV) off in r²SCAN, which misses that bar, though the sources themselves scatter by 0.1 to 0.3 eV. The shifts of metal–metal bonds in GaSe and InSe had the right sign and were 33% too small, but are too few for a test. No shift at a vacancy or a hydride was checked.", "series": "XPS shifts: added H atoms in amorphous In–Ga oxide (In:Ga = 2:1)", "cell": {"name": "cell 5, site 170", "atoms_with_no_defect": "In48 Ga24 O108", "side_Å": 13.2, "film's_density_g/cm³": 6.44}, "charge": "−1", "hydrogen_is": "H on metal", "atoms_within_4_Å_of_the_defect_or_described_below,_by_their_numbers_in_this_cell,_xyz_in_Å": "H 180: 0.00 0.00 0.00; Ga 60: 0.50 0.24 1.62; In 9: -0.32 -1.59 -0.99; O 116: 1.02 2.04 1.07; O 113: 1.93 -0.98 1.31; O 170: -2.14 -0.66 -1.23; O 138: -1.08 -0.60 2.26; O 149: 1.49 -1.24 -1.99; O 112: 0.14 1.43 -2.43; In 14: 1.35 2.36 -1.04; O 126: -0.10 -2.92 0.89; In 13: 3.08 -0.75 -0.52; O 133: 3.03 1.29 -0.33; Ga 62: -0.60 -2.32 2.65; O 124: 1.15 0.38 3.40; O 142: -1.49 2.43 2.30; Ga 68: -3.57 -1.14 -0.07; O 81: -2.63 2.55 -0.96; Ga 66: 2.93 2.11 1.62; Ga 70: -2.44 -0.51 -3.11", "about_this_form": ["This form came from a search for H on metal, which usually isn't the lowest at this charge: in r²SCAN a hydroxyl beside a metal–metal bond is often lower."], "atoms": [{"line": "O 1s of atom 142", "is": "the most changed O within 4 Å", "neighbours_(and_how_many_O_each_metal_has)": "In at 2.10 Å (5 O), In at 2.11 Å (6 O), In at 2.15 Å (6 O)", "from_the_defect_Å": 3.66, "in_the_perfect_film": "Ga at 2.07 Å (5 O), In at 2.15 Å (6 O), In at 2.23 Å (5 O), In at 2.30 Å (6 O)", "moved_from_there_Å": 0.53, "initial-state_shift_in_r²SCAN_eV": -0.18, "of_which_the_change_from_the_perfect_film_eV": -0.56, "shift_with_the_hole_eV": {"r²SCAN": -0.3, "LAK": -0.31, "HSE06": -0.31}}, {"line": "Ga 2p of atom 60", "is": "the nearest metal to an H on metal", "neighbours": "O at 1.90, 1.90, 1.90 and 1.95 Å; H at 1.72 Å; nearest metal Ga at 2.98 Å", "from_the_defect_Å": 1.72, "in_the_perfect_film": "O at 1.85, 1.90, 1.92, 1.97 and 2.07 Å; nearest metal In at 3.08 Å", "moved_from_there_Å": 0.48, "initial-state_shift_in_r²SCAN_eV": 0.14, "of_which_the_change_from_the_perfect_film_eV": -0.02, "shift_with_the_hole_eV": {"r²SCAN": -0.06, "LAK": -0.06, "HSE06": -0.08}}], "other_atoms_within_4_Å": {"columns": "the atom (and its neighbours), its distance from the defect in Å, its initial-state shift in r²SCAN, and the change in that from the perfect film, in eV", "rows": ["In 9 (4 O and 1 H, was 5 O) 1.90 0.59 0.22", "O 116 (In2Ga2) 2.52 0.55 0.07", "O 113 (In3Ga, was In2Ga) 2.53 -0.20 -0.03", "O 170 (InGa2) 2.56 0.12 -0.15", "O 138 (InGa2) 2.58 0.30 0.04", "O 149 (In4) 2.78 0.46 0.06", "O 112 (In3) 2.82 -0.05 0.06", "In 14 (5 O) 2.91 0.04 0.13", "O 126 (In2Ga2) 3.05 0.91 0.04", "In 13 (5 O) 3.21 0.07 0.03", "O 133 (In3Ga) 3.31 0.06 0.02", "Ga 62 (4 O) 3.58 0.20 -0.06", "O 124 (In2Ga) 3.61 -0.27 -0.33", "Ga 68 (5 O) 3.75 0.08 0.03", "O 81 (In3) 3.79 -0.29 -0.04", "Ga 66 (5 O) 3.95 -0.07 -0.11", "Ga 70 (4 O) 3.99 -0.10 0.01"]}, "initial-state_shifts_in_r²SCAN_of_the_cell's_108_O": {"mean_change_from_the_perfect_film_of_the_11_within_4_Å_eV": -0.07, "greatest_eV": {"here": 0.91, "at_the_same_sites_in_the_perfect_film": 0.93}, "number_over_+0.8_eV": {"here": 2, "at_the_same_sites_in_the_perfect_film": 5}}, "rough_addition_to_the_shifts_beside_the_defect_if_it_were_alone,_with_no_background_or_free_carriers,_as_a_point_charge_in_the_film's_calculated_static_permittivity_eV": -0.17, "mean_seconds_for_one_hole_on_16_vCPUs,_with_the_last_two_starting_from_r²SCAN's_orbitals": {"the start in PBEsol": 267, "r²SCAN": 405, "LAK": 584, "HSE06": 2786}, "run_times": ["r²SCAN ground state, with core levels and field gradients, in VASP, 2 runs (180 to 181 atoms): 672 to 838 s each on 16 vCPUs (AMD EPYC).", "single points with a core hole in r²SCAN, then LAK, then HSE06, in VASP, 2 runs (181 atoms): 3,739 to 4,350 s each on 16 vCPUs (AMD EPYC).", "LAK ground state, with core levels and field gradients, in VASP (181 atoms): 731 s on 16 vCPUs (Intel Xeon).", "HSE06 ground state, with core levels and field gradients, in VASP (181 atoms): 3,842 s on 16 vCPUs (AMD EPYC)."]}